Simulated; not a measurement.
{"title": "Si₂H₅* → SiH* + SiH₄(g), at the two atoms of one dimer (Si–Si₂H₅ and Si–H) on otherwise H-covered Si(001)-2×1", "sort": "elimination from an adsorbed fragment", "process": "epitaxy on Si from the vapour, or its doping, pretreatment or contamination", "equation": "Si₂H₅* → SiH* + SiH₄(g)", "surface": "H-covered Si(001)-2×1: rows of dimers, eight to a cell. Each dangling bond bears H, except at the reacting site. The site is the two atoms of one dimer (Si and Si), of which the first bears Si₂H₅ and the second H. In the equation, * marks a group on the surface.", "series": [{"series": "elimination from an adsorbed fragment, as the reaction changes (crystal: Si; face: (001)-2×1; cover of the other sites: H; site: the two atoms of one dimer)", "what_changes": "the reaction", "here": "Si₂H₅* → SiH* + SiH₄(g), at the two atoms of one dimer (Si–Si₂H₅ and Si–H)"}, {"series": "elimination from an adsorbed fragment, as the crystal changes (reaction: Si₂H₅* → SiH* + SiH₄(g); face: (001)-2×1; cover of the other sites: H; site: the two atoms of one dimer)", "what_changes": "the crystal", "here": "Si, at the two atoms of one dimer (Si–Si₂H₅ and Si–H)"}, {"series": "elimination from an adsorbed fragment, as the face changes (reaction: Si₂H₅* → SiH* + SiH₄(g); crystal: Si; cover of the other sites: H)", "what_changes": "the face", "here": "(001)-2×1, at the two atoms of one dimer (Si–Si₂H₅ and Si–H)"}, {"series": "elimination from an adsorbed fragment, as the site's atoms change (reaction: Si₂H₅* → SiH* + SiH₄(g); crystal: Si; face: (001)-2×1; cover of the other sites: H; site: the two atoms of one dimer)", "what_changes": "the site's atoms", "here": "at the two atoms of one dimer (Si–Si₂H₅ and Si–H)"}], "method": {"slab": "The slab has 7 atomic layers, and was built at the bulk's r²SCAN+rVV10 lattice constants. Its lowest two layers are held, as is the underside's ending of H. The top's reconstruction and cover were chosen, and weren't tested against others. For this record DFT relaxed all but the 64 held atoms of the slab's 166 (Si₁₁₄H₅₂), in a periodic cell of 15.37 by 15.37 Å at 90° (2.36 nm²) that is 27.5 Å high.", "dft": "Plane-wave PAW DFT in our DFT code, with a cutoff of 510 eV (around which the plane waves fade out), the single k-point (0.25, 0.25), Gaussian smearing of 0.02 eV and a dipole correction. Each gas is one molecule in a box, at the same cutoff. Structures were converged on r²SCAN+rVV10's own forces, to 0.03 eV/Å unless a doubt says otherwise, by our optimiser, in which a learned potential only chooses the next point. Each energy is then a single point with a search for lower electronic states, magnetic ones included. The values in HSE06-D3(BJ), rev-vdW-DF2, RPBE and ωB97M-V are such single points on r²SCAN+rVV10's structures, and not those methods' own minima or saddles. RPBE has no dispersion term, so can put a state that dispersion binds, as it does a large adsorbed molecule, far too high.", "search": "Paths were searched with the potential PET-MAD (PET-MAD-S 1.6, learned from r²SCAN without spin), with D3(BJ) added. From 1 choice of reacting atoms it relaxed 112 poses with the bonds half made, tried to climb from 16 of them to saddles, and drove the bonds from 10 other starts, and found 16 paths, repeats included. 3 of the lowest paths were then tried in DFT. The record gives one that runs downhill from the gas if there is one, and otherwise the lowest, preferring those without side reactions. Each saddle has a negative curvature in DFT, and was followed down on both sides. A lower path, or another reaction altogether, may exist.", "clusters": "A value “on a cluster” is the slab's in ωB97M-V, plus the named method's less ωB97M-V's on H16Si7, which is cut from each structure around the reacting atoms, with H on its 10 cut bonds. A gas is its own cluster. Those runs are our DFT code's, all-electron and scalar-relativistic, with the functionals in x2c-TZVPPall with added diffuse functions, and with no counterpoise correction. CCSD(T) is on restricted Hartree–Fock orbitals, with a frozen core and frozen natural orbitals, in x2c-TZVPPall, and MP2 adds the step to x2c-QZVPPall with diffuse functions, without extrapolating. Whatever the cluster leaves out, such as most of a molecule's binding by dispersion, stays the hybrid's. As a test of the cut, the change from r²SCAN+rVV10 to ωB97M-V in the barrier differs by 0.02 eV between cluster and slab, or 1% of that value.", "zero_point_terms": "They are harmonic, from the vibrations of 8 atoms at and around the reacting bonds, with all the others held. Each is for r²SCAN+rVV10's own states, and needn't suit a method whose value is between others. ", "warnings": "The optimiser's points go through the program's interface for dynamics, which can warn of a trajectory's energy whenever the search jumps to an unrelated structure. A real change of electronic state at a given structure shows against its single point, and is then listed as a doubt."}, "known_errors": ["This sort of step hasn't been checked against measurements. Where 17 of our saddles' energies from the gas were set against experiments, mostly for small molecules on silicon and metals, r²SCAN+rVV10 was off by 0.38 eV on average (70% of their mean size), and too low in 16. On the same structures the error was 0.30 eV (55%) in rev-vdW-DF2, 0.28 eV (51%) in RPBE.", "In 94 random steps of this kind, a second search with two to four times the tries found a path more than 0.1 eV lower, or one with no barrier, in 6, where barriers averaged 1.0 eV. Six slower ones hadn't ended, and neither search can find a mechanism that wasn't among its routes.", "On our structures, mostly of non-metals, VASP's single points repeated 133 of r²SCAN+rVV10's barriers to 0.008 eV on average (1% of their mean size), and 159 reaction energies to 0.012 eV (1%). A finer k-mesh moved such values by under 0.01 eV on average (under 1%), and by 0.17 eV at most.", "Energies are electronic ones, extrapolated to no smearing, with no zero-point, thermal or entropy terms and no spin–orbit coupling. They hold for this slab and coverage, and the slab's size wasn't varied for this case."], "reacting_bonds": {"site_and_mechanism": "the group's SiH₃ leaves with one of its own H atoms", "bonds_to_form": ["Si161–H165"], "bonds_to_break": ["Si160–Si161", "Si160–H165"]}, "outcome": "One saddle was found on the path. The path's largest rise is from the surface before the step to the products apart.", "values": [{"quantity": "barrier", "definition": "The energy of the saddle less that of the surface before the step.", "eV": {"r²SCAN+rVV10": 1.88, "CCSD(T) on a cluster": 1.87, "HSE06-D3(BJ)": 1.79, "rev-vdW-DF2": 1.69, "RPBE": 1.95, "ωB97M-V": 1.74}, "agreement": "The slab's 4 methods with dispersion span 0.19 eV, or 10% of r²SCAN+rVV10's value.", "zero_point_term_to_add_eV": {"r²SCAN+rVV10": -0.04}}, {"quantity": "reverse barrier", "definition": "The energy of the saddle less that of the path's end.", "eV": {"r²SCAN+rVV10": 0.05, "CCSD(T) on a cluster": 0.08, "HSE06-D3(BJ)": 0.04, "rev-vdW-DF2": 0.04, "RPBE": -0.04, "ωB97M-V": 0.05}, "agreement": "The slab's 4 methods with dispersion span 0.01 eV. RPBE, without dispersion, has the opposite sign to r²SCAN+rVV10.", "zero_point_term_to_add_eV": {"r²SCAN+rVV10": -0.02}}, {"quantity": "largest rise", "definition": "Each method's own largest rise from one state to a later one, between the reactants and the products, among the states that it calculated. In r²SCAN+rVV10 it's from the surface before the step to the products apart.", "eV": {"r²SCAN+rVV10": 2.06, "CCSD(T) on a cluster": 2.09, "HSE06-D3(BJ)": 2.08, "rev-vdW-DF2": 1.88, "RPBE": 1.98, "ωB97M-V": 2.01}, "agreement": "The slab's 4 methods with dispersion span 0.20 eV, or 10% of r²SCAN+rVV10's value.", "zero_point_term_to_add_eV": {"r²SCAN+rVV10": -0.07}}, {"quantity": "reaction energy", "definition": "The energy of the products apart less that of the surface before the step. It's negative where the step releases energy. The surface after was relaxed from this path's end, and may not be in its lowest form.", "eV": {"r²SCAN+rVV10": 2.06, "CCSD(T) on a cluster": 2.09, "HSE06-D3(BJ)": 2.08, "rev-vdW-DF2": 1.88, "RPBE": 1.77, "ωB97M-V": 2.01}, "agreement": "The slab's 4 methods with dispersion agree on the sign, and span 0.20 eV, or 10% of r²SCAN+rVV10's value. RPBE, without dispersion, has the same sign as r²SCAN+rVV10.", "zero_point_term_to_add_eV": {"r²SCAN+rVV10": -0.07}}, {"quantity": "reaction energy before anything leaves", "definition": "The energy of the path's end less that of the surface before the step.", "eV": {"r²SCAN+rVV10": 1.83, "CCSD(T) on a cluster": 1.79, "HSE06-D3(BJ)": 1.74, "rev-vdW-DF2": 1.65, "RPBE": 1.98, "ωB97M-V": 1.7}, "agreement": "The slab's 4 methods with dispersion agree on the sign, and span 0.18 eV, or 10% of r²SCAN+rVV10's value. RPBE, without dispersion, has the same sign as r²SCAN+rVV10.", "zero_point_term_to_add_eV": {"r²SCAN+rVV10": -0.03}}, {"quantity": "desorption energy of what leaves", "definition": "The energy of the products apart less that of the path's end. It includes the surface's relaxation afterwards, and no barrier to it was searched for.", "eV": {"r²SCAN+rVV10": 0.23, "CCSD(T) on a cluster": 0.3, "HSE06-D3(BJ)": 0.34, "rev-vdW-DF2": 0.23, "RPBE": -0.21, "ωB97M-V": 0.31}, "agreement": "The slab's 4 methods with dispersion agree on the sign, and span 0.11 eV, or 48% of r²SCAN+rVV10's value. RPBE, without dispersion, has the opposite sign to r²SCAN+rVV10.", "zero_point_term_to_add_eV": {"r²SCAN+rVV10": -0.04}}], "rate_constants": {"about": "log₁₀ of rates in s⁻¹ over one saddle at one site, by harmonic transition-state theory. Each takes its method's energies, and r²SCAN+rVV10's quantum vibrations of the atoms that the zero-point terms cover, with those under 50 cm⁻¹ raised to that. The spread is that of the methods with dispersion. It isn't the whole error, since tunnelling, other paths, anharmonic motion and the other atoms' entropy are left out. None is given where a barrier is too low for the theory, or from a molecule that the method binds by under 3kT. They haven't been checked against measurements, and aren't rates of growth or etching.", "tables": [{"of": "From the surface before the step over the saddle. The products lie above this saddle, so the whole step can be far slower.", "rates": [{"celsius": 400, "log10_per_second": {"r²SCAN+rVV10": -0.6, "CCSD(T) on a cluster": -0.5, "HSE06-D3(BJ)": 0.1, "rev-vdW-DF2": 0.8, "RPBE": -1.0, "ωB97M-V": 0.5}, "spread_in_decades": 1.4}, {"celsius": 600, "log10_per_second": {"r²SCAN+rVV10": 2.6, "CCSD(T) on a cluster": 2.7, "HSE06-D3(BJ)": 3.2, "rev-vdW-DF2": 3.7, "RPBE": 2.3, "ωB97M-V": 3.4}, "spread_in_decades": 1.1}, {"celsius": 800, "log10_per_second": {"r²SCAN+rVV10": 4.6, "CCSD(T) on a cluster": 4.7, "HSE06-D3(BJ)": 5.1, "rev-vdW-DF2": 5.5, "RPBE": 4.4, "ωB97M-V": 5.3}, "spread_in_decades": 0.9}, {"celsius": 1000, "log10_per_second": {"r²SCAN+rVV10": 6.0, "CCSD(T) on a cluster": 6.1, "HSE06-D3(BJ)": 6.4, "rev-vdW-DF2": 6.8, "RPBE": 5.8, "ωB97M-V": 6.6}, "spread_in_decades": 0.8}]}, {"of": "Backwards from the path's end over the saddle. The molecule can desorb instead, so this doesn't rank gases by how readily they react.", "rates": [{"celsius": 400, "log10_per_second": {"r²SCAN+rVV10": 12.2, "CCSD(T) on a cluster": 12.0, "HSE06-D3(BJ)": null, "rev-vdW-DF2": null, "RPBE": null, "ωB97M-V": 12.2}}, {"celsius": 600, "log10_per_second": {"r²SCAN+rVV10": null, "CCSD(T) on a cluster": 12.1, "HSE06-D3(BJ)": null, "rev-vdW-DF2": null, "RPBE": null, "ωB97M-V": 12.3}}]}]}, "states": {"about": "All of these are r²SCAN+rVV10's, unless a key names another method. An atom's number is its place in the cell, and a bonded neighbour is any atom within about 1.3 times the sum of the covalent radii, which at a saddle can be a mere contact. Energies count from the surface before the step, with any arriving gas far away. An imaginary wavenumber is from DFT's curvature along a direction that the optimiser's model gave, so its size is a lower limit. Stiff vibrations are the harmonic ones above 1300 cm⁻¹, of the atoms around the reacting bonds alone. Bader's charges are left out where their basins were doubtful, and on a slab with covalent bonds between like atoms, where their signs can mislead. Löwdin's are on another scale, and are too positive by the electrons that their orbitals miss, as their mean shows. A slab's gap and edges are those of the whole thin slab at its k-points, surface states and underside included, so they aren't the material's own. Those points omit Γ, so they can overstate even the slab's gap, and serve only to compare states. Where a molecule has no bound empty level, its LUMO is a state of its box. The dipole is the whole cell's, and is positive where its positive end is on top.", "in_order": [{"state": "the surface before the step", "is": "a minimum", "energy_eV": 0.0, "lengths_Å": {"Si161–H165": 3.17, "Si160–Si161": 2.34, "Si160–H165": 1.49}, "stiff_vibrations_per_cm": [2175, 2184, 2205, 2215, 2216], "bonded_neighbours_Å": {"Si160": "H165 1.49, H166 1.49, Si161 2.34, Si11 2.35", "Si161": "H164 1.49, H162 1.49, H163 1.49, Si160 2.34", "H165": "Si160 1.49"}, "loewdin_charges_e": {"Si160": 0.24, "Si161": 0.4, "H165": -0.06, "mean of all atoms": 0.04}, "gap_eV": {"r²SCAN+rVV10": 1.97, "HSE06-D3(BJ)": 2.43}, "band_edges_from_the_vacuum_eV": {"r²SCAN+rVV10": {"highest_filled": -5.36, "lowest_empty": -3.39}, "HSE06-D3(BJ)": {"highest_filled": -5.62, "lowest_empty": -3.19}}, "dipole_e_Å": 0.21}, {"state": "the path's start", "is": "a minimum", "energy_eV": -0.02, "lengths_Å": {"Si161–H165": 3.19, "Si160–Si161": 2.34, "Si160–H165": 1.49}}, {"state": "the saddle", "is": "a saddle", "energy_eV": 1.88, "lengths_Å": {"Si161–H165": 1.51, "Si160–Si161": 3.18, "Si160–H165": 2.19}, "angles_deg": {"Si160–Si161–H165": 38, "Si160–H165–Si161": 118}, "imaginary_wavenumber_per_cm": 66, "stiff_vibrations_per_cm": [2045, 2077, 2220, 2247, 2257], "bonded_neighbours_Å": {"Si160": "H166 1.52, Si11 2.29, Si27 2.79", "Si161": "H164 1.48, H162 1.48, H163 1.48, H165 1.51", "H165": "Si161 1.51"}, "loewdin_charges_e": {"Si160": 0.05, "Si161": 0.59, "H165": -0.07, "mean of all atoms": 0.04}, "gap_eV": {"r²SCAN+rVV10": 1.83, "HSE06-D3(BJ)": 2.29}, "dipole_e_Å": 0.32, "other_bonds_since_the_reactants": "Si27–Si160 formed"}, {"state": "the path's end", "is": "a minimum", "energy_eV": 1.83, "lengths_Å": {"Si161–H165": 1.48, "Si160–Si161": 3.91, "Si160–H165": 3.45}, "stiff_vibrations_per_cm": [2029, 2217, 2226, 2229, 2236], "bonded_neighbours_Å": {"Si160": "H166 1.52, Si11 2.27, Si27 2.56", "Si161": "H164 1.48, H165 1.48, H163 1.48, H162 1.48", "H165": "Si161 1.48"}, "loewdin_charges_e": {"Si160": 0.03, "Si161": 0.52, "H165": -0.08, "mean of all atoms": 0.04}, "gap_eV": {"r²SCAN+rVV10": 1.72, "HSE06-D3(BJ)": 2.19}, "dipole_e_Å": 0.14, "other_bonds_since_the_reactants": "Si27–Si160 formed"}, {"state": "the surface after the step", "is": "a minimum", "stiff_vibrations_per_cm": [2027], "bonded_neighbours_Å": {"Si160": "H166 1.52, Si11 2.27, Si27 2.55"}, "loewdin_charges_e": {"Si160": 0.04, "mean of all atoms": 0.04}, "gap_eV": {"r²SCAN+rVV10": 1.73, "HSE06-D3(BJ)": 2.2}, "band_edges_from_the_vacuum_eV": {"r²SCAN+rVV10": {"highest_filled": -5.4, "lowest_empty": -3.67}, "HSE06-D3(BJ)": {"highest_filled": -5.64, "lowest_empty": -3.44}}, "dipole_e_Å": 0.14, "other_bonds_since_the_reactants": "Si27–Si160 formed"}, {"state": "the leaving gas", "is": "a molecule of SiH₄", "lengths_Å": {"Si161–H165": 1.48}, "stiff_vibrations_per_cm": [2236, 2241, 2243, 2243], "bonded_neighbours_Å": {"Si161": "H164 1.48, H162 1.48, H163 1.48, H165 1.48", "H165": "Si161 1.48"}, "loewdin_charges_e": {"Si161": 0.56, "H165": -0.08, "mean of all atoms": 0.05}, "homo_lumo_gap_eV": {"r²SCAN+rVV10": 8.81, "HSE06-D3(BJ)": 9.02}}]}, "structures": {"about": "Positions in Å of the reacting groups and the atoms that hold them, with the vacuum along +z. The slab is periodic in its plane, so two bonded atoms may be printed a cell apart. The minima and saddles are r²SCAN+rVV10's.", "the path's start": "Si11 8.39 7.70 15.00; Si27 7.81 9.61 13.74; Si160 7.36 7.96 17.10; Si161 6.20 6.06 17.81; H162 5.56 5.42 16.63; H163 7.11 5.08 18.45; H164 5.14 6.43 18.78; H165 8.35 8.39 18.13; H166 6.37 9.07 16.95", "the saddle": "Si11 8.45 7.61 15.01; Si27 7.77 9.60 13.81; Si160 6.95 8.74 16.33; Si161 6.00 6.28 18.13; H162 5.75 5.77 16.76; H163 6.60 5.22 18.98; H164 4.76 6.81 18.73; H165 7.01 7.41 18.07; H166 8.02 9.40 17.18", "the path's end": "Si11 8.50 7.56 15.04; Si27 7.72 9.64 13.87; Si160 7.09 8.89 16.23; Si161 5.88 5.48 17.73; H162 5.77 5.59 16.25; H163 5.79 4.06 18.13; H164 4.78 6.25 18.36; H165 7.19 6.03 18.16; H166 8.26 9.55 16.94"}, "run_times": ["relaxations with the learned potential PET-MAD and D3(BJ) (166 atoms): 55 s on 8 vCPUs (AMD EPYC).", "search for the step's paths with the learned potential PET-MAD and D3(BJ) (166 atoms): 4,123 s on 16 vCPUs (AMD EPYC).", "r²SCAN+rVV10 relaxation in our DFT code, with the learned potential PET-MAD choosing the steps, 2 runs (161 to 166 atoms): 74 to 87 s each on 16 vCPUs (AMD EPYC, Intel Xeon).", "r²SCAN+rVV10 single point in our DFT code, with a search for lower electronic states, 6 runs (161 to 166 atoms): 112 to 308 s each on 16 vCPUs (AMD EPYC).", "r²SCAN+rVV10 search for saddles and their ends in our DFT code, with the learned potential PET-MAD choosing the steps (166 atoms): 1,401 s on 16 vCPUs (AMD EPYC).", "r²SCAN+rVV10 relaxation of a molecule in our DFT code, with the learned potential PET-MAD choosing the steps (5 atoms): 24 s on 8 vCPUs (AMD EPYC).", "r²SCAN+rVV10 single point of a molecule in our DFT code, with a search for lower electronic states (5 atoms): 25 s on 8 vCPUs (AMD EPYC).", "rev-vdW-DF2 single point of a molecule in our DFT code, with a search for lower electronic states (5 atoms): 19 s on 8 vCPUs (AMD EPYC).", "RPBE single point of a molecule in our DFT code, with a search for lower electronic states (5 atoms): 12 s on 8 vCPUs (AMD EPYC).", "HSE06-D3(BJ) single point of a molecule in our DFT code, with a search for lower electronic states (5 atoms): 23 s on 8 vCPUs (AMD EPYC).", "ωB97M-V single point of a molecule in our DFT code, with a search for lower electronic states (5 atoms): 65 s on 8 vCPUs (AMD EPYC).", "rev-vdW-DF2 single point in our DFT code, with a search for lower electronic states (166 atoms): 86 s on 16 vCPUs (AMD EPYC).", "RPBE single point in our DFT code, with a search for lower electronic states (166 atoms): 84 s on 16 vCPUs (Intel Xeon).", "HSE06-D3(BJ) single point in our DFT code, with a search for lower electronic states (166 atoms): 29 s on one H200.", "ωB97M-V single point in our DFT code, with a search for lower electronic states (166 atoms): 65 s on one H200.", "rev-vdW-DF2 single points on 3 structures in our DFT code, with a search for lower electronic states (166 atoms): 269 s on 16 vCPUs (AMD EPYC).", "RPBE single points on 3 structures in our DFT code, with a search for lower electronic states (166 atoms): 235 s on 16 vCPUs (Intel Xeon).", "HSE06-D3(BJ) single points on 3 structures in our DFT code, with a search for lower electronic states (166 atoms): 65 s on one H200.", "ωB97M-V single points on 3 structures in our DFT code, with a search for lower electronic states (166 atoms): 205 s on one H200.", "r²SCAN+rVV10 force constants by finite differences in our DFT code, 4 runs (161 to 166 atoms): 260 to 1,452 s each on 16 vCPUs (AMD EPYC, Intel Xeon).", "r²SCAN+rVV10 force constants by finite differences in our DFT code (5 atoms): 105 s on 8 vCPUs (AMD EPYC).", "single points of a molecule or a capped cluster in HSE06-D3(BJ), ωB97M-V, r²SCAN+rVV10, in a triple-zeta basis, in our DFT code, 5 runs (5 to 23 atoms): 7 to 27 s each on 8 vCPUs (AMD EPYC).", "CCSD(T) of a molecule or a capped cluster in a triple-zeta basis, with MP2 in a quadruple-zeta one, in our DFT code, 4 runs (18 to 23 atoms): 66 to 171 s each on 16 vCPUs (AMD EPYC, Intel Xeon).", "CCSD(T) of a molecule or a capped cluster in a triple-zeta basis, with MP2 in a quadruple-zeta one, in our DFT code (5 atoms): 7 s on 8 vCPUs (AMD EPYC)."]}